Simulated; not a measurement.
{"material": "amorphous Hf₇₀Ta₁₂Zr₁₀La₈ oxide", "nominal_atomic_percent": {"Hf": 23.18, "La": 2.65, "O": 66.89, "Ta": 3.97, "Zr": 3.31}, "how_its_cells_were_made": "The learned potential PET-MAD-S 1.6 cooled 6 melts of about 101 atoms (starting temperature 4100 to 4400 K) at 90 to 96 K/ps, with its pressure corrected to DFT's, to 45% of their starting temperature, and then to 300 K in a few ps. VASP, in r²SCAN+rVV10 without spin, then relaxed each glass's atoms and volume at 0 K. Springs kept the hot anions from pairing. So fast a quench leaves more disorder than a real glass has, and the composition may really crystallise or unmix.", "cell": "Number 1 of 6. One cell's values scatter about the glass's.", "atoms_in_the_cell": {"Hf": 23, "La": 2, "O": 67, "Ta": 4, "Zr": 4}, "structure": {"method": "A learned potential's quench, last relaxed in r²SCAN+rVV10 by our DFT code.", "cubic_cell_side_angstrom": 10.716, "positions_angstrom": {"Hf": [[2.58, 5.4, 10.42], [0.56, 0.11, 8.4], [4.75, 2.87, 0.67], [2.08, 7.17, 4.1], [10.36, 9.44, 2.26], [4.95, 7.38, 1.63], [10.03, 4.48, 8.6], [6.55, 10.69, 2.28], [5.72, 0.04, 9.77], [7.72, 8.56, 0.28], [4.7, 8.62, 7.8], [5.52, 6.69, 5.01], [2.21, 3.72, 2.27], [7.41, 4.89, 10.38], [9.85, 1.91, 3.11], [4.82, 10.4, 5.04], [4.87, 5.05, 7.86], [7.86, 7.52, 7.67], [2.68, 10.64, 2.54], [8.14, 8.24, 4.2], [4.65, 3.48, 4.87], [8.49, 0.21, 5.81], [8.75, 1.69, 0.1]], "La": [[10.07, 5.47, 2.06], [0.99, 3.3, 5.69]], "O": [[5.34, 1.63, 5.3], [9.62, 9.94, 4.27], [3.78, 4.79, 1.42], [2.94, 1.87, 1.94], [10.15, 10.27, 6.77], [7.98, 5.51, 8.26], [8.1, 9.26, 2.3], [3.94, 2.91, 6.91], [7.51, 0.04, 0.2], [4.05, 9.61, 9.48], [4.71, 10.59, 3.06], [1.49, 0.95, 6.56], [6.43, 7.46, 3.34], [2.22, 0.75, 9.19], [2.82, 10.52, 4.68], [1.34, 9.96, 1.03], [0.45, 3.39, 3.28], [1.33, 8.65, 5.93], [5.22, 0.92, 0.81], [7.66, 1.58, 2.88], [10.04, 1.51, 5.15], [0.99, 8.89, 8.94], [0.92, 5.9, 8.81], [1.08, 4.46, 0.74], [8.66, 3.7, 4.06], [3.02, 3.22, 10.42], [6.42, 8.85, 8.86], [5.54, 4.57, 9.73], [9.78, 0.58, 1.57], [5.86, 9.1, 1.01], [9.18, 3.12, 1.56], [0.82, 3.16, 8.19], [3.09, 4.79, 8.53], [5.75, 6.85, 7.39], [4.34, 5.29, 5.82], [4.97, 10.64, 7.14], [4.0, 6.89, 3.56], [7.08, 0.8, 8.35], [3.91, 7.01, 10.63], [7.63, 6.47, 5.59], [6.88, 10.23, 4.43], [6.85, 3.03, 0.64], [3.46, 8.8, 1.73], [6.24, 3.77, 7.02], [10.04, 7.2, 7.5], [2.85, 3.55, 4.23], [8.7, 3.32, 9.54], [0.87, 0.66, 3.4], [1.31, 8.92, 3.41], [9.45, 5.67, 10.34], [9.96, 0.88, 9.53], [9.74, 7.42, 3.46], [1.39, 7.11, 0.27], [3.01, 7.51, 7.92], [4.95, 1.89, 9.08], [7.95, 8.92, 6.23], [6.75, 6.83, 0.25], [6.35, 4.58, 4.34], [8.76, 8.43, 9.26], [4.73, 8.46, 5.68], [7.59, 5.14, 1.8], [1.55, 6.02, 5.79], [9.72, 8.12, 0.85], [7.66, 2.01, 6.24], [5.31, 3.05, 2.75], [1.52, 5.79, 2.98], [9.78, 4.36, 6.59]], "Ta": [[7.21, 3.54, 2.69], [1.25, 7.21, 7.2], [0.82, 10.48, 5.19], [5.89, 1.79, 7.26]], "Zr": [[7.92, 4.34, 5.89], [2.55, 8.75, 10.6], [10.44, 7.4, 9.78], [2.76, 2.53, 8.6]]}}, "density": {"method": "The volume that VASP's r²SCAN+rVV10 gave after the learned potential's quench.", "known_error": "It was 4% from the measured density (root mean square) in 45 oxide glasses and dense films.", "g_per_cm3": 8.83}, "thermal_conductivity": {"method": "Calculated by the harmonic theory of Allen and Feldman, in r²SCAN+rVV10 without spin, by our plane-wave PAW DFT code. That relaxed the cell's atoms again at its volume, to 0.003 eV/Å, and found its force constants by perturbation theory, at 500 eV and Γ. They were interpolated to 4×4×4 wavevectors, with the long-ranged forces of the Born charges. A mode's diffusivity sums its couplings to the others by the heat flux, and we gave that sum's delta function a Gaussian's standard deviation of 1.1 meV, which is four spacings of the lower half of the modes. The modes have Bose–Einstein statistics, and the structure is frozen at every temperature. Anharmonicity, the long free paths of sound waves, any electrons' heat and a film's interfaces are left out.", "known_error": "It usually reads low, and it failed its check on films. For about 55 bulk oxide glasses at room temperature, it gave a median 0.8 of the measured value, and 0.65 to 1.1 for eight in ten. About a quarter of those were measured as diffusivities, which we multiplied by our own heat capacities. For 19 oxide and nitride films the median was 0.8 too, but that range was 0.5 to 1.6, and it predicted the changes between one laboratory's films no better than assuming none. In–Zn and In–Ga–Zn oxides read 0.45 to 0.75, and no oxide of Hf or Zr could be checked. Other temperatures are nearly unchecked, and the cold values can be much lower still, as Si₃N₄'s was at 100 K.", "cautions": ["Some of these results are doubtful; see the notes after them."], "at_300_k_w_per_m_k": 0.86, "along_x_y_and_z_at_300_k_w_per_m_k": [0.894, 0.828, 0.859], "by_temperature_w_per_m_k": {"100 K": 0.425, "150 K": 0.583, "200 K": 0.705, "250 K": 0.795, "300 K": 0.86, "400 K": 0.943, "500 K": 0.989, "600 K": 1.02}, "notes_on_the_results": {"cautions": ["In this cell, some interpolated modes away from Γ are imaginary, and are left out."]}}, "dielectric_response": {"method": "Perturbation theory in r²SCAN+rVV10 by our DFT code, on a shifted 2×2×2 mesh, with the ions' part from the harmonic modes at Γ. One soft mode can dominate that part in a cell.", "known_error": "These weren't themselves checked against measurements. In 356 oxide cells both constants were a median 2% above those of a method in VASP, whose static constant erred by about 25% against measured oxides. That one was 1.6 to 1.8 times too high for five of nine films with much La or Zr, and only 0.4 to 0.6 of the four highest measured constants, those of Nb₂O₅, SrTa₂O₆, LaLuO₃ and a bismuth borate.", "electronic_dielectric_constant": 4.54, "static_dielectric_constant": 24.5, "mean_born_charges_e": {"Hf": 5.02, "La": 4.44, "O": -2.5, "Ta": 5.68, "Zr": 5.14}}, "run_times": ["r²SCAN+rVV10 relaxation, perturbation theory with a field and Allen–Feldman sums in our DFT code (100 atoms): 742 s on 16 vCPUs (AMD EPYC)."]}